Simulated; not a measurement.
{"formula": "MgMoTeO6", "space_group": "P2_12_12", "property": "band gap", "method": {"name": "HSE06, without phonons or spin–orbit coupling, but for the values that name the coupling", "program": "dft", "known_error": "In our tests on 35 oxides of early transition metals to which it gave over 4 eV, HSE06's gap was always wider than the measured one, mostly an edge of absorption, by 1.0 eV on average."}, "notes": ["HSE06's band edges were sought on its k-mesh, at points where the ground state's bands lie at or near their edges, and where its own levels pointed to a narrower gap. So a place that symmetry doesn't fix is usually taken from those bands, and is only rough.", "The change that spin–orbit coupling makes to the gap is from HSE06 made self-consistent with it.", "Coordinates of k are in the reciprocal axes of the conventional cell."], "structure": {"cell": {"a": 5.019, "b": 5.255, "c": 8.816}, "sites": [["Mg", "2a", 0, 0, 0.0317], ["Mo", "2b", 0, 0.5, 0.6889], ["Te", "2b", 0, 0.5, 0.2465], ["O", "4c", 0.1492, 0.2831, 0.5721], ["O", "4c", 0.2233, 0.671, 0.1065], ["O", "4c", 0.2346, 0.1733, 0.2067]], "relaxed_in": "r²SCAN+rVV10", "starting_structure": "a measured one from the Crystallography Open Database"}, "values": {"band_gap_eV": 4.19, "gap_type": "indirect", "valence_top_at": "near k = (0.36, 0.38, 0.5)", "conduction_bottom_at": "near k = (0.47, 0.02, 0.5)", "least_direct_gap_eV": 4.28, "least_direct_gap_at": "near k = (0.44, 0, 0.5)", "band_gap_with_spin_orbit_eV": 4.16, "least_direct_gap_with_spin_orbit_eV": 4.25}, "ground_state": {"method": "r²SCAN+rVV10", "program": "dft", "energy_above_hull_meV_per_atom": 11, "band_gap_eV": 3.32, "band_gap_with_spin_orbit_eV": 3.29, "magnetic_order": "none"}, "run_times": {"this_property": ["HSE06 single point with band energies, 2 runs (18 atoms): 59 s (24 k-points, bands at 6 k-points) and 86 s (18 k-points, bands at 3 k-points) on 16 vCPUs.", "HSE06+SOC single point with band energies (18 atoms, 18 k-points, bands at 3 k-points): 2.7 min on 16 vCPUs (AMD EPYC).", "Together these used 82 vCPU-minutes."]}}